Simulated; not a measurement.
{"formula": "BaAgInF6", "space_group": "P312", "property": "infrared spectrum", "method": {"name": "r²SCAN, from the harmonic vibrations at Γ and the Born charges", "program": "dft", "known_error": "In our tests of r²SCAN on 200 measured infrared and Raman lines of 41 crystals, half of the frequencies were within 1.6% and nine in ten within 7%, soft ones worst, but no intensity was compared with a measurement."}, "notes": ["By symmetry, the optical modes are 3A1, seen in Raman spectra alone; 5A2, seen in infrared spectra alone; and 8E, seen in both Raman and infrared spectra.", "Only a few kinds of bond are examined in naming a mode's motion, so it may also stretch others.", "The lines are at their harmonic, transverse frequencies, and a negative one is imaginary. Stability away from Γ wasn't calculated. Intensities are areas, averaged over directions and for a mole of the formula as it's written. A relative one has the largest as 100, and is null where symmetry forbids the line. Brackets give the direction of the field that is absorbed. Only the main shares of the kinetic energy are given.", "The remaining notes are on the crystal's structure and ground state.", "r²SCAN puts Cu's and Ag's filled d levels too high, so such a compound's gap is typically 1 to 2 eV too narrow, and can close."], "caution": "Some of these results are doubtful; see the notes after them.", "structure": {"cell": {"a": 5.957, "c": 5.416}, "sites": [["Ag", "1a", 0, 0, 0], ["Ba", "1d", "1/3", "2/3", 0.5], ["In", "1e", "2/3", "1/3", 0], ["F", "6l", 0.3793, 0.0431, 0.7828]], "relaxed_in": "r²SCAN", "starting_structure": "a calculated one from the Alexandria database"}, "values": {"infrared_active_lines": 13, "strongest_line_cm-1": 433, "its_intensity_km_per_mol": 513, "total_intensity_km_per_mol": 1817, "highest_polar_longitudinal_frequency_cm-1": 484, "lines": [{"frequency_cm-1": -17, "symmetry": "A2 (∥ c)", "relative_intensity": 5, "raman_active": false, "kinetic_energy": "F 50%, Ag 28%"}, {"frequency_cm-1": 66, "symmetry": "E (⊥ c)", "relative_intensity": 5, "raman_active": true, "kinetic_energy": "F 85%", "motion": "turns InF₆ groups"}, {"frequency_cm-1": 67, "symmetry": "A2 (∥ c)", "relative_intensity": 5, "raman_active": false, "kinetic_energy": "Ag 43%, Ba 34%, F 19%"}, {"frequency_cm-1": 98, "symmetry": "E (⊥ c)", "relative_intensity": 9, "raman_active": true, "kinetic_energy": "Ba 55%, Ag 34%"}, {"frequency_cm-1": 135, "symmetry": "E (⊥ c)", "relative_intensity": 26, "raman_active": true, "kinetic_energy": "F 76%, Ag 20%", "motion": "bends InF₆ groups"}, {"frequency_cm-1": 160, "symmetry": "E (⊥ c)", "relative_intensity": 1, "raman_active": true, "kinetic_energy": "F 41%, In 38%"}, {"frequency_cm-1": 174, "symmetry": "A2 (∥ c)", "relative_intensity": 3, "raman_active": false, "kinetic_energy": "F 38%, In 32%, Ba 29%"}, {"frequency_cm-1": 184, "symmetry": "A1", "relative_intensity": null, "raman_active": true, "kinetic_energy": "F 100%", "motion": "bends InF₆ groups"}, {"frequency_cm-1": 197, "symmetry": "E (⊥ c)", "relative_intensity": 33, "raman_active": true, "kinetic_energy": "F 91%", "motion": "bends InF₆ groups"}, {"frequency_cm-1": 210, "symmetry": "A2 (∥ c)", "relative_intensity": 38, "raman_active": false, "kinetic_energy": "F 87%", "motion": "bends InF₆ groups"}, {"frequency_cm-1": 244, "symmetry": "E (⊥ c)", "relative_intensity": 63, "raman_active": true, "kinetic_energy": "F 89%", "motion": "bends InF₆ groups"}, {"frequency_cm-1": 289, "symmetry": "A1", "relative_intensity": null, "raman_active": true, "kinetic_energy": "F 100%", "motion": "bends InF₆ groups"}, {"frequency_cm-1": 355, "symmetry": "E (⊥ c)", "relative_intensity": 11, "raman_active": true, "kinetic_energy": "F 100%", "motion": "stretches In–F antisymmetrically"}, {"frequency_cm-1": 422, "symmetry": "A2 (∥ c)", "relative_intensity": 56, "raman_active": false, "kinetic_energy": "F 82%, In 18%", "motion": "stretches In–F antisymmetrically"}, {"frequency_cm-1": 433, "symmetry": "E (⊥ c)", "relative_intensity": 100, "raman_active": true, "kinetic_energy": "F 83%, In 17%", "motion": "stretches In–F antisymmetrically"}, {"frequency_cm-1": 489, "symmetry": "A1", "relative_intensity": null, "raman_active": true, "kinetic_energy": "F 100%", "motion": "stretches In–F symmetrically"}]}, "ground_state": {"method": "r²SCAN", "program": "dft", "energy_above_hull_meV_per_atom": 64, "magnetic_order": "none"}, "notes_on_the_results": {"notes": ["The Born charges, as means over directions and each element's atoms, are 1.26 for Ag, 2.66 for Ba, 3.06 for In and −1.16 for F. A line's dipole needn't follow from the mean Born charges, since their principal values run from −1.62 to −0.69 for F.", "The lowest vibration at Γ, at 17i cm⁻¹, is too near zero to tell whether the crystal would distort."]}, "run_times": {"this_property": ["r²SCAN DFPT Γ-point phonons, permittivity and Born charges with their ground state (9 atoms, 96 k-points, further k-points of its own for the field's response): 42 s on 16 vCPUs (Intel Xeon)."]}}